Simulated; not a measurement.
{"series": "On chlorides, heavier halides and chlorinated surfaces, a metal atom takes 2 Br in exchange for the surface's halide", "what_changes": "the surface", "about": "These values are gathered from the members' own records, and the series may have further members that aren't given here. A pair of members is compared in the methods that have both. The methods disagree on it if two put it in opposite orders, each by more than any stated margin, and it's otherwise too close to tell if one is within that margin. Signs are counted likewise. A percentage is null where the mean size is within the margin. Agreement between methods doesn't show that they're right.", "quantities": [{"quantity": "the energy to take up the last ligand from its acid, in eV", "methods_and_checks": ["A model of a step in thermal atomic layer etching. Materials and reagents are varied systematically, so this pair needn't be a known or workable etch. Each value is the energy of its equation's right side less the left, so a large positive one is a very unfavourable step. What isn't in square brackets is a gas. Each gas is the one written molecule, though some would condense or form dimers, as those of Al and Ga do strongly. Plane-wave PAW DFT, with no zero-point terms. Learned potentials proposed the structures, r²SCAN+rVV10 converged them, and any other method is a single point on those. RPBE has no dispersion term, so can put a state that dispersion binds, as it does a large adsorbed molecule, far too high. This sort missed our check against the temperatures at which chlorosilanes and TiCl₄ begin to etch fluoride powders, which tests only an order. Over 17 cases, the energy of an atom's whole removal from one flat face in r²SCAN+rVV10 put 28 of 38 like pairs (74%) in the measured order, where the mark was 75% and chance gives 50%. Those cases rest on seven slabs, and no other ligand or sort of surface was tested. With two or more ligands on the atom, one search alone can miss a far lower form. "], "members": [{"member": "CoCl₂(10-14)", "note": "[Co with 1 Br] + HBr → [Co with 2 Br] + HCl. HSE06-D3(BJ) is less sure here.", "r²SCAN+rVV10": -0.12, "HSE06-D3(BJ)": -0.17, "RPBE": -0.09, "ωB97M-V": -0.12}, {"member": "CoCl₂(10-14) with one added CoCl₂ unit", "note": "[Co with 1 Br] + HBr → [Co with 2 Br] + HCl. It starts from a rebuilt surface, 0.15 eV below the prepared one in r²SCAN+rVV10, in which the Co atom has moved 2.9 Å and has 4 Cl as neighbours. With 2 Br, the Co atom has moved 3.5 Å from its place in the rebuilt surface. HSE06-D3(BJ) and rev-vdW-DF2 are less sure here.", "r²SCAN+rVV10": -0.12, "rev-vdW-DF2": -0.13, "RPBE": -0.12}, {"member": "CuCl₂(001)", "note": "[Cu with 1 Br] + HBr → [Cu with 2 Br] + HCl. With 2 Br, 1 Br lies under the surface, and no way there was calculated. So that state's energy isn't that of binding on top. RPBE and rev-vdW-DF2 are less sure here.", "r²SCAN+rVV10": -0.14, "HSE06-D3(BJ)": -0.2, "RPBE": -0.11}, {"member": "GaN(0001), with three Cl for every four top Ga atoms", "note": "[Ga with 1 Br] + HBr → [Ga with 2 Br] + HCl. With 2 Br, 1 of the surface's own Cl has gone to a new site, and that state's energy includes this, on which the methods can differ much. With 2 Br, a ligand is mainly bonded to a neighbouring Ga atom. Its own record lists a doubt.", "r²SCAN+rVV10": -0.05, "rev-vdW-DF2": -0.03, "RPBE": 0.09, "ωB97M-V": -0.04}, {"member": "LaCl₃(10-10)", "note": "[La with 1 Br] + HBr → [La with 2 Br] + HCl.", "r²SCAN+rVV10": -0.09, "HSE06-D3(BJ)": -0.14, "rev-vdW-DF2": -0.07, "RPBE": -0.04, "ωB97M-V": -0.09}, {"member": "MgCl₂(10-14)", "note": "[Mg with 1 Br] + HBr → [Mg with 2 Br] + HCl.", "r²SCAN+rVV10": -0.01, "HSE06-D3(BJ)": -0.07, "rev-vdW-DF2": 0.02, "RPBE": 0.06, "ωB97M-V": -0.02}, {"member": "MnCl₂(10-14)", "note": "[Mn with 1 Br] + HBr → [Mn with 2 Br] + HCl.", "r²SCAN+rVV10": -0.1, "HSE06-D3(BJ)": -0.16, "rev-vdW-DF2": -0.09, "RPBE": -0.05, "ωB97M-V": -0.11}, {"member": "NiCl₂(10-14)", "note": "[Ni with 1 Br] + HBr → [Ni with 2 Br] + HCl.", "r²SCAN+rVV10": -0.13, "HSE06-D3(BJ)": -0.18, "RPBE": -0.09, "ωB97M-V": -0.12}, {"member": "NiCl₂(10-14) with one added NiCl₂ unit", "note": "[Ni with 1 Br] + HBr → [Ni with 2 Br] + HCl. It starts from a rebuilt surface, 0.07 eV below the prepared one in r²SCAN+rVV10, in which the Ni atom has moved 2.9 Å and has 4 Cl as neighbours. RPBE and rev-vdW-DF2 are less sure here.", "r²SCAN+rVV10": -0.17, "HSE06-D3(BJ)": -0.23, "ωB97M-V": -0.17}, {"member": "chlorinated monoclinic HfO₂(-111), with 9.2 Cl per nm²", "note": "[Hf with 1 Br] + HBr → [Hf with 2 Br] + HCl. It starts from a rebuilt surface, 0.76 eV below the prepared one in r²SCAN+rVV10, in which the Hf atom has already come out onto the surface, 3.2 Å from its site, and has 5 Cl and 1 O as neighbours. Some O and Cl have also changed sites. Its own record lists a doubt.", "r²SCAN+rVV10": 0.01, "HSE06-D3(BJ)": -0.04, "rev-vdW-DF2": 0.02, "RPBE": 0.04, "ωB97M-V": 0.0}, {"member": "α-PdCl₂(110)", "note": "[Pd with 1 Br] + HBr → [Pd with 2 Br] + HCl.", "r²SCAN+rVV10": -0.29, "HSE06-D3(BJ)": -0.35, "rev-vdW-DF2": -0.28, "RPBE": -0.25}]}, {"quantity": "the energy for the atom to leave with its ligands, in eV", "methods_and_checks": ["A model of a step in thermal atomic layer etching. Materials and reagents are varied systematically, so this pair needn't be a known or workable etch. Each value is the energy of its equation's right side less the left, so a large positive one is a very unfavourable step. What isn't in square brackets is a gas. Each gas is the one written molecule, though some would condense or form dimers, as those of Al and Ga do strongly. Plane-wave PAW DFT, with no zero-point terms. Learned potentials proposed the structures, r²SCAN+rVV10 converged them, and any other method is a single point on those. RPBE has no dispersion term, so can put a state that dispersion binds, as it does a large adsorbed molecule, far too high. This sort missed our check against the temperatures at which chlorosilanes and TiCl₄ begin to etch fluoride powders, which tests only an order. Over 17 cases, the energy of an atom's whole removal from one flat face in r²SCAN+rVV10 put 28 of 38 like pairs (74%) in the measured order, where the mark was 75% and chance gives 50%. Those cases rest on seven slabs, and no other ligand or sort of surface was tested. With two or more ligands on the atom, one search alone can miss a far lower form. "], "members": [{"member": "CoCl₂(10-14)", "note": "[Co with 2 Br] → [vacancy] + CoBr₂. HSE06-D3(BJ) is less sure here.", "r²SCAN+rVV10": 2.83, "HSE06-D3(BJ)": 3.06, "rev-vdW-DF2": 2.15, "RPBE": 0.74, "ωB97M-V": 3.07}, {"member": "CoCl₂(10-14) with one added CoCl₂ unit", "note": "[Co with 2 Br] → [vacancy] + CoBr₂. It starts from a rebuilt surface, 0.15 eV below the prepared one in r²SCAN+rVV10, in which the Co atom has moved 2.9 Å and has 4 Cl as neighbours. With 2 Br, the Co atom has moved 3.5 Å from its place in the rebuilt surface. HSE06-D3(BJ) and rev-vdW-DF2 are less sure here.", "r²SCAN+rVV10": 1.58, "HSE06-D3(BJ)": 1.46, "rev-vdW-DF2": 1.49, "RPBE": 0.35}, {"member": "CuCl₂(001)", "note": "[Cu with 2 Br] → [vacancy] + CuBr₂. With 2 Br, 1 Br lies under the surface, and no way there was calculated. So that state's energy isn't that of binding on top. HSE06-D3(BJ), RPBE and rev-vdW-DF2 are less sure here.", "r²SCAN+rVV10": 3.41, "HSE06-D3(BJ)": 3.65, "rev-vdW-DF2": 2.64, "RPBE": 0.99}, {"member": "LaCl₃(10-10)", "note": "[La with 2 Br] → [vacancy] + LaClBr₂.", "r²SCAN+rVV10": 4.99, "HSE06-D3(BJ)": 5.24, "rev-vdW-DF2": 4.56, "RPBE": 2.21, "ωB97M-V": 5.51}, {"member": "MgCl₂(10-14)", "note": "[Mg with 2 Br] → [vacancy] + MgBr₂.", "r²SCAN+rVV10": 3.22, "HSE06-D3(BJ)": 3.41, "rev-vdW-DF2": 2.89, "RPBE": 1.69, "ωB97M-V": 3.26}, {"member": "MnCl₂(10-14)", "note": "[Mn with 2 Br] → [vacancy] + MnBr₂.", "r²SCAN+rVV10": 2.81, "HSE06-D3(BJ)": 3.08, "rev-vdW-DF2": 2.32, "RPBE": 0.97, "ωB97M-V": 3.08}, {"member": "NiCl₂(10-14)", "note": "[Ni with 2 Br] → [vacancy] + NiBr₂.", "r²SCAN+rVV10": 3.38, "HSE06-D3(BJ)": 3.35, "rev-vdW-DF2": 2.75, "RPBE": 1.24, "ωB97M-V": 3.44}, {"member": "NiCl₂(10-14) with one added NiCl₂ unit", "note": "[Ni with 2 Br] → [vacancy] + NiBr₂. It starts from a rebuilt surface, 0.07 eV below the prepared one in r²SCAN+rVV10, in which the Ni atom has moved 2.9 Å and has 4 Cl as neighbours. RPBE and rev-vdW-DF2 are less sure here.", "r²SCAN+rVV10": 1.58, "HSE06-D3(BJ)": 1.59, "rev-vdW-DF2": 1.16, "RPBE": 0.09, "ωB97M-V": 1.56}, {"member": "chlorinated monoclinic HfO₂(-111), with 9.2 Cl per nm²", "note": "[Hf with 2 Br] → [vacancy] + HfCl₂Br₂. It starts from a rebuilt surface, 0.76 eV below the prepared one in r²SCAN+rVV10, in which the Hf atom has already come out onto the surface, 3.2 Å from its site, and has 5 Cl and 1 O as neighbours. Some O and Cl have also changed sites. Around the vacancy, 1 of the surface's own O has changed site. That state's energy includes this, on which the methods can differ much. Its own record lists a doubt.", "r²SCAN+rVV10": 2.26, "HSE06-D3(BJ)": 2.59, "rev-vdW-DF2": 1.83, "RPBE": -0.07, "ωB97M-V": 2.53}, {"member": "α-PdCl₂(110)", "note": "[Pd with 2 Br] → [vacancy] + PdBr₂. In r²SCAN+rVV10 another spin of PdBr₂ lies within 0.3 eV, which the other methods didn't calculate and may prefer. The Pd ion's spin changes, on which methods differ much. In r²SCAN+rVV10 the vacancy can heal by 1.3 eV.", "r²SCAN+rVV10": 5.24, "HSE06-D3(BJ)": 5.74, "rev-vdW-DF2": 4.58, "RPBE": 2.25}], "agreement": {"margin": 0.03, "all methods but RPBE": {"on_each_member's_sign": {"agree": 10, "disagree": 0}, "on_each_pair's_order": {"agree": 39, "disagree": 4, "too_close_to_tell": 2}}, "all methods": {"on_each_member's_sign": {"agree": 9, "disagree": 1}, "on_each_pair's_order": {"agree": 36, "disagree": 6, "too_close_to_tell": 3}}, "HSE06-D3(BJ) against r²SCAN+rVV10": {"on_each_member's_sign": {"agree": 10, "disagree": 0}, "on_each_pair's_order": {"agree": 41, "disagree": 1, "too_close_to_tell": 3}, "mean_difference": 0.187, "mean_absolute_difference_as_percent_of_the_mean_size": 6.9, "mean_absolute_difference_in_changes_between_members_as_percent_of_their_mean_size": 14.8}, "rev-vdW-DF2 against r²SCAN+rVV10": {"on_each_member's_sign": {"agree": 10, "disagree": 0}, "on_each_pair's_order": {"agree": 39, "disagree": 2, "too_close_to_tell": 4}, "mean_difference": -0.493, "mean_absolute_difference_as_percent_of_the_mean_size": 15.8, "mean_absolute_difference_in_changes_between_members_as_percent_of_their_mean_size": 16.1}, "ωB97M-V against r²SCAN+rVV10": {"on_each_member's_sign": {"agree": 7, "disagree": 0}, "on_each_pair's_order": {"agree": 20, "disagree": 0, "too_close_to_tell": 1}, "mean_difference": 0.197, "mean_absolute_difference_as_percent_of_the_mean_size": 6.7, "mean_absolute_difference_in_changes_between_members_as_percent_of_their_mean_size": 17.8}, "RPBE against r²SCAN+rVV10": {"on_each_member's_sign": {"agree": 9, "disagree": 1}, "on_each_pair's_order": {"agree": 37, "disagree": 4, "too_close_to_tell": 4}, "mean_difference": -2.08, "mean_absolute_difference_as_percent_of_the_mean_size": 66.6, "mean_absolute_difference_in_changes_between_members_as_percent_of_their_mean_size": 47.7}}}, {"quantity": "the energy of the whole removal from this site, in eV", "methods_and_checks": ["A model of a step in thermal atomic layer etching. Materials and reagents are varied systematically, so this pair needn't be a known or workable etch. Each value is the energy of its equation's right side less the left, so a large positive one is a very unfavourable step. What isn't in square brackets is a gas. Each gas is the one written molecule, though some would condense or form dimers, as those of Al and Ga do strongly. Plane-wave PAW DFT, with no zero-point terms. Learned potentials proposed the structures, r²SCAN+rVV10 converged them, and any other method is a single point on those. RPBE has no dispersion term, so can put a state that dispersion binds, as it does a large adsorbed molecule, far too high. This sort missed our check against the temperatures at which chlorosilanes and TiCl₄ begin to etch fluoride powders, which tests only an order. Over 17 cases, the energy of an atom's whole removal from one flat face in r²SCAN+rVV10 put 28 of 38 like pairs (74%) in the measured order, where the mark was 75% and chance gives 50%. Those cases rest on seven slabs, and no other ligand or sort of surface was tested. With two or more ligands on the atom, one search alone can miss a far lower form. "], "members": [{"member": "CoCl₂(10-14)", "note": "[surface] + 2 HBr → [vacancy] + CoBr₂ + 2 HCl. HSE06-D3(BJ) is less sure here.", "r²SCAN+rVV10": 2.58, "HSE06-D3(BJ)": 2.73, "rev-vdW-DF2": 1.85, "RPBE": 0.59, "ωB97M-V": 2.85}, {"member": "CoCl₂(10-14) with one added CoCl₂ unit", "note": "[surface] + 2 HBr → [vacancy] + CoBr₂ + 2 HCl. It starts from a rebuilt surface, 0.15 eV below the prepared one in r²SCAN+rVV10, in which the Co atom has moved 2.9 Å and has 4 Cl as neighbours. HSE06-D3(BJ) and rev-vdW-DF2 are less sure here.", "r²SCAN+rVV10": 1.29, "HSE06-D3(BJ)": 1.08, "rev-vdW-DF2": 1.17, "RPBE": 0.08, "ωB97M-V": 1.07}, {"member": "CuCl₂(001)", "note": "[surface] + 2 HBr → [vacancy] + CuBr₂ + 2 HCl. HSE06-D3(BJ), RPBE and rev-vdW-DF2 are less sure here.", "r²SCAN+rVV10": 3.14, "HSE06-D3(BJ)": 3.26, "rev-vdW-DF2": 2.34, "RPBE": 0.8}, {"member": "LaCl₃(10-10)", "note": "[surface] + 2 HBr → [vacancy] + LaClBr₂ + 2 HCl.", "r²SCAN+rVV10": 4.81, "HSE06-D3(BJ)": 4.95, "rev-vdW-DF2": 4.43, "RPBE": 2.12, "ωB97M-V": 5.33}, {"member": "MgCl₂(10-14)", "note": "[surface] + 2 HBr → [vacancy] + MgBr₂ + 2 HCl.", "r²SCAN+rVV10": 3.2, "HSE06-D3(BJ)": 3.26, "rev-vdW-DF2": 2.91, "RPBE": 1.81, "ωB97M-V": 3.21}, {"member": "MnCl₂(10-14)", "note": "[surface] + 2 HBr → [vacancy] + MnBr₂ + 2 HCl.", "r²SCAN+rVV10": 2.6, "HSE06-D3(BJ)": 2.75, "rev-vdW-DF2": 2.13, "RPBE": 0.86, "ωB97M-V": 2.85}, {"member": "NiCl₂(10-14)", "note": "[surface] + 2 HBr → [vacancy] + NiBr₂ + 2 HCl.", "r²SCAN+rVV10": 3.11, "HSE06-D3(BJ)": 2.98, "rev-vdW-DF2": 2.43, "RPBE": 1.05, "ωB97M-V": 3.18}, {"member": "NiCl₂(10-14) with one added NiCl₂ unit", "note": "[surface] + 2 HBr → [vacancy] + NiBr₂ + 2 HCl. It starts from a rebuilt surface, 0.07 eV below the prepared one in r²SCAN+rVV10, in which the Ni atom has moved 2.9 Å and has 4 Cl as neighbours. RPBE and rev-vdW-DF2 are less sure here.", "r²SCAN+rVV10": 1.23, "HSE06-D3(BJ)": 1.12, "rev-vdW-DF2": 0.71, "ωB97M-V": 1.21}, {"member": "chlorinated monoclinic HfO₂(-111), with 9.2 Cl per nm²", "note": "[surface] + 2 HBr → [vacancy] + HfCl₂Br₂ + 2 HCl. It starts from a rebuilt surface, 0.76 eV below the prepared one in r²SCAN+rVV10, in which the Hf atom has already come out onto the surface, 3.2 Å from its site, and has 5 Cl and 1 O as neighbours. Some O and Cl have also changed sites. Around the vacancy, 1 of the surface's own O has changed site. That state's energy includes this, on which the methods can differ much. Its own record lists a doubt.", "r²SCAN+rVV10": 2.27, "HSE06-D3(BJ)": 2.49, "rev-vdW-DF2": 1.87, "RPBE": 0.04, "ωB97M-V": 2.52}, {"member": "α-PdCl₂(110)", "note": "[surface] + 2 HBr → [vacancy] + PdBr₂ + 2 HCl. In r²SCAN+rVV10 another spin of PdBr₂ lies within 0.3 eV, which the other methods didn't calculate and may prefer. The Pd ion's spin changes, on which methods differ much. In r²SCAN+rVV10 the vacancy can heal by 1.3 eV.", "r²SCAN+rVV10": 4.67, "HSE06-D3(BJ)": 5.04, "rev-vdW-DF2": 4.03, "RPBE": 1.76}]}, {"quantity": "the energy of the whole removal from the bulk crystal, in eV", "methods_and_checks": ["A model of a step in thermal atomic layer etching. Materials and reagents are varied systematically, so this pair needn't be a known or workable etch. Each value is the energy of its equation's right side less the left, so a large positive one is a very unfavourable step. What isn't in square brackets is a gas. Each gas is the one written molecule, though some would condense or form dimers, as those of Al and Ga do strongly. Plane-wave PAW DFT, with no zero-point terms. Learned potentials proposed the structures, r²SCAN+rVV10 converged them, and any other method is a single point on those. RPBE has no dispersion term, so can put a state that dispersion binds, as it does a large adsorbed molecule, far too high. This sort missed our check against the temperatures at which chlorosilanes and TiCl₄ begin to etch fluoride powders, which tests only an order. Over 17 cases, the energy of an atom's whole removal from one flat face in r²SCAN+rVV10 put 28 of 38 like pairs (74%) in the measured order, where the mark was 75% and chance gives 50%. Those cases rest on seven slabs, and no other ligand or sort of surface was tested. With two or more ligands on the atom, one search alone can miss a far lower form. "], "members": [{"member": "CoCl₂(10-14)", "note": "[Co's share of the crystal] + 2 HBr → CoBr₂ + 2 HCl. It doesn't depend on the face.", "r²SCAN+rVV10": 2.03, "HSE06-D3(BJ)": 2.06, "rev-vdW-DF2": 1.62, "RPBE": 0.48, "ωB97M-V": 2.12}, {"member": "CoCl₂(10-14) with one added CoCl₂ unit", "note": "[Co's share of the crystal] + 2 HBr → CoBr₂ + 2 HCl. It doesn't depend on the face.", "r²SCAN+rVV10": 2.03, "HSE06-D3(BJ)": 2.06, "rev-vdW-DF2": 1.62, "RPBE": 0.48, "ωB97M-V": 2.12}, {"member": "CuCl₂(001)", "note": "[Cu's share of the crystal] + 2 HBr → CuBr₂ + 2 HCl. It doesn't depend on the face. rev-vdW-DF2 is less sure here.", "r²SCAN+rVV10": 1.58, "HSE06-D3(BJ)": 1.66, "rev-vdW-DF2": 1.11, "RPBE": 0.07}, {"member": "LaCl₃(10-10)", "note": "[La's share of the crystal] + 2 HBr → LaClBr₂ + 2 HCl. It doesn't depend on the face.", "r²SCAN+rVV10": 3.37, "HSE06-D3(BJ)": 3.5, "rev-vdW-DF2": 3.11, "RPBE": 1.41, "ωB97M-V": 3.69}, {"member": "MgCl₂(10-14)", "note": "[Mg's share of the crystal] + 2 HBr → MgBr₂ + 2 HCl. It doesn't depend on the face.", "r²SCAN+rVV10": 2.52, "HSE06-D3(BJ)": 2.56, "rev-vdW-DF2": 2.26, "RPBE": 1.35, "ωB97M-V": 2.52}, {"member": "MnCl₂(10-14)", "note": "[Mn's share of the crystal] + 2 HBr → MnBr₂ + 2 HCl. It doesn't depend on the face.", "r²SCAN+rVV10": 2.08, "HSE06-D3(BJ)": 2.15, "rev-vdW-DF2": 1.72, "RPBE": 0.66, "ωB97M-V": 2.23}, {"member": "NiCl₂(10-14)", "note": "[Ni's share of the crystal] + 2 HBr → NiBr₂ + 2 HCl. It doesn't depend on the face.", "r²SCAN+rVV10": 2.3, "HSE06-D3(BJ)": 2.24, "rev-vdW-DF2": 1.71, "RPBE": 0.55, "ωB97M-V": 2.34}, {"member": "NiCl₂(10-14) with one added NiCl₂ unit", "note": "[Ni's share of the crystal] + 2 HBr → NiBr₂ + 2 HCl. It doesn't depend on the face.", "r²SCAN+rVV10": 2.3, "HSE06-D3(BJ)": 2.24, "rev-vdW-DF2": 1.71, "RPBE": 0.55, "ωB97M-V": 2.34}, {"member": "α-PdCl₂(110)", "note": "[Pd's share of the crystal] + 2 HBr → PdBr₂ + 2 HCl. In r²SCAN+rVV10 another spin of PdBr₂ lies within 0.3 eV, which the other methods didn't calculate and may prefer. The Pd ion's spin changes, on which methods differ much. It doesn't depend on the face.", "r²SCAN+rVV10": 2.37, "HSE06-D3(BJ)": 2.49, "rev-vdW-DF2": 2.1, "RPBE": 0.86}], "agreement": {"margin": 0.03, "all methods but RPBE": {"on_each_member's_sign": {"agree": 9, "disagree": 0}, "on_each_pair's_order": {"agree": 32, "disagree": 0, "too_close_to_tell": 4}}, "all methods": {"on_each_member's_sign": {"agree": 9, "disagree": 0}, "on_each_pair's_order": {"agree": 32, "disagree": 2, "too_close_to_tell": 2}}, "HSE06-D3(BJ) against r²SCAN+rVV10": {"on_each_member's_sign": {"agree": 9, "disagree": 0}, "on_each_pair's_order": {"agree": 34, "disagree": 0, "too_close_to_tell": 2}, "mean_difference": 0.0422, "mean_absolute_difference_as_percent_of_the_mean_size": 3.0, "mean_absolute_difference_in_changes_between_members_as_percent_of_their_mean_size": 15.1}, "rev-vdW-DF2 against r²SCAN+rVV10": {"on_each_member's_sign": {"agree": 9, "disagree": 0}, "on_each_pair's_order": {"agree": 32, "disagree": 0, "too_close_to_tell": 4}, "mean_difference": -0.402, "mean_absolute_difference_as_percent_of_the_mean_size": 17.6, "mean_absolute_difference_in_changes_between_members_as_percent_of_their_mean_size": 29.0}, "ωB97M-V against r²SCAN+rVV10": {"on_each_member's_sign": {"agree": 7, "disagree": 0}, "on_each_pair's_order": {"agree": 19, "disagree": 0, "too_close_to_tell": 2}, "mean_difference": 0.104, "mean_absolute_difference_as_percent_of_the_mean_size": 4.4, "mean_absolute_difference_in_changes_between_members_as_percent_of_their_mean_size": 23.6}, "RPBE against r²SCAN+rVV10": {"on_each_member's_sign": {"agree": 9, "disagree": 0}, "on_each_pair's_order": {"agree": 32, "disagree": 2, "too_close_to_tell": 2}, "mean_difference": -1.57, "mean_absolute_difference_as_percent_of_the_mean_size": 68.9, "mean_absolute_difference_in_changes_between_members_as_percent_of_their_mean_size": 49.0}}}]}